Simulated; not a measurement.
{"formula": "C14H17ClN2O3", "space_group": "P-1", "property": "electric field gradients and quadrupole couplings", "method": {"name": "r²SCAN+rVV10", "program": "dft", "known_error": "In our tests on 74 crystals, 83 quadrupole couplings of various elements lay typically 10% from the measured ones, and within 25% four times in five, though small ones can be far off."}, "notes": ["The gradients are for atoms at rest. Vzz is the tensor's principal value of largest size. A coupling is the size of eQVzz/h, for the isotope's tabulated quadrupole moment Q (Stone, IAEA, INDC(NDS)-0833, 2021). A site's number counts its element's sites in the structure's order.", "Our tests had no ²H, and no ¹⁴N in a molecule. Where water or a CH₃, NH₃ or NH₄ group turns, a measured coupling is an average, and can be far smaller.", "The remaining notes are on the crystal's structure and ground state.", "In a crystal of molecules, the gap in r²SCAN+rVV10 was typically 35 to 45% narrower than by G₀W₀ in our tests."], "caution": "Some of these results are doubtful; see the notes after them.", "values": {"sites": {"C1": {"Vzz_1e21_V_per_m2": 0.67, "asymmetry": 0.65}, "C2": {"Vzz_1e21_V_per_m2": 4.81, "asymmetry": 0.07}, "C3": {"Vzz_1e21_V_per_m2": 1.06, "asymmetry": 0.43}, "C4": {"Vzz_1e21_V_per_m2": -3.14, "asymmetry": 0.95}, "C5": {"Vzz_1e21_V_per_m2": 2.65, "asymmetry": 0.25}, "C6": {"Vzz_1e21_V_per_m2": 2.55, "asymmetry": 0.42}, "C7": {"Vzz_1e21_V_per_m2": 0.89, "asymmetry": 0.05}, "C8": {"Vzz_1e21_V_per_m2": 3.12, "asymmetry": 0.07}, "C9": {"Vzz_1e21_V_per_m2": -2.58, "asymmetry": 0.36}, "C10": {"Vzz_1e21_V_per_m2": 4.16, "asymmetry": 0.18}, "C11": {"Vzz_1e21_V_per_m2": 4.55, "asymmetry": 0.13}, "C12": {"Vzz_1e21_V_per_m2": 2.64, "asymmetry": 0.22}, "C13": {"Vzz_1e21_V_per_m2": 2.56, "asymmetry": 0.44}, "C14": {"Vzz_1e21_V_per_m2": 0.89, "asymmetry": 0.8}, "H1": {"Vzz_1e21_V_per_m2": 2.76, "asymmetry": 0.04, "isotope": "2H", "quadrupole_coupling_size_MHz": 0.191, "highest_NQR_line_MHz": 0.145}, "H2": {"Vzz_1e21_V_per_m2": 2.66, "asymmetry": 0.08, "isotope": "2H", "quadrupole_coupling_size_MHz": 0.183, "highest_NQR_line_MHz": 0.142}, "H3": {"Vzz_1e21_V_per_m2": 2.81, "asymmetry": 0.04, "isotope": "2H", "quadrupole_coupling_size_MHz": 0.194, "highest_NQR_line_MHz": 0.148}, "H4": {"Vzz_1e21_V_per_m2": 2.8, "asymmetry": 0.04, "isotope": "2H", "quadrupole_coupling_size_MHz": 0.193, "highest_NQR_line_MHz": 0.147}, "H5": {"Vzz_1e21_V_per_m2": 2.8, "asymmetry": 0.05, "isotope": "2H", "quadrupole_coupling_size_MHz": 0.193, "highest_NQR_line_MHz": 0.147}, "H6": {"Vzz_1e21_V_per_m2": 2.77, "asymmetry": 0.03, "isotope": "2H", "quadrupole_coupling_size_MHz": 0.191, "highest_NQR_line_MHz": 0.145}, "H7": {"Vzz_1e21_V_per_m2": 2.66, "asymmetry": 0.09, "isotope": "2H", "quadrupole_coupling_size_MHz": 0.184, "highest_NQR_line_MHz": 0.142}, "H8": {"Vzz_1e21_V_per_m2": 2.88, "asymmetry": 0.08, "isotope": "2H", "quadrupole_coupling_size_MHz": 0.199, "highest_NQR_line_MHz": 0.153}, "H9": {"Vzz_1e21_V_per_m2": 2.61, "asymmetry": 0.05, "isotope": "2H", "quadrupole_coupling_size_MHz": 0.18, "highest_NQR_line_MHz": 0.138}, "H10": {"Vzz_1e21_V_per_m2": 2.84, "asymmetry": 0.06, "isotope": "2H", "quadrupole_coupling_size_MHz": 0.197, "highest_NQR_line_MHz": 0.15}, "H11": {"Vzz_1e21_V_per_m2": 2.89, "asymmetry": 0.05, "isotope": "2H", "quadrupole_coupling_size_MHz": 0.2, "highest_NQR_line_MHz": 0.152}, "H12": {"Vzz_1e21_V_per_m2": 2.76, "asymmetry": 0.03, "isotope": "2H", "quadrupole_coupling_size_MHz": 0.19, "highest_NQR_line_MHz": 0.144}, "H13": {"Vzz_1e21_V_per_m2": 2.73, "asymmetry": 0.16, "isotope": "2H", "quadrupole_coupling_size_MHz": 0.189, "highest_NQR_line_MHz": 0.149}, "H14": {"Vzz_1e21_V_per_m2": 2.85, "asymmetry": 0.07, "isotope": "2H", "quadrupole_coupling_size_MHz": 0.197, "highest_NQR_line_MHz": 0.151}, "H15": {"Vzz_1e21_V_per_m2": 2.77, "asymmetry": 0.05, "isotope": "2H", "quadrupole_coupling_size_MHz": 0.191, "highest_NQR_line_MHz": 0.146}, "H16": {"Vzz_1e21_V_per_m2": 2.76, "asymmetry": 0.03, "isotope": "2H", "quadrupole_coupling_size_MHz": 0.191, "highest_NQR_line_MHz": 0.145}, "H17": {"Vzz_1e21_V_per_m2": 2.79, "asymmetry": 0.03, "isotope": "2H", "quadrupole_coupling_size_MHz": 0.193, "highest_NQR_line_MHz": 0.146}, "O1": {"Vzz_1e21_V_per_m2": 15.5, "asymmetry": 0.39, "isotope": "17O", "quadrupole_coupling_size_MHz": 9.59, "highest_NQR_line_MHz": 2.8}, "O2": {"Vzz_1e21_V_per_m2": -14.7, "asymmetry": 0.13, "isotope": "17O", "quadrupole_coupling_size_MHz": 9.09, "highest_NQR_line_MHz": 2.72}, "O3": {"Vzz_1e21_V_per_m2": -16.8, "asymmetry": 0.06, "isotope": "17O", "quadrupole_coupling_size_MHz": 10.4, "highest_NQR_line_MHz": 3.11}, "N1": {"Vzz_1e21_V_per_m2": -12.9, "asymmetry": 0.12, "isotope": "14N", "quadrupole_coupling_size_MHz": 6.4, "highest_NQR_line_MHz": 4.99}, "N2": {"Vzz_1e21_V_per_m2": 5.29, "asymmetry": 0.78, "isotope": "14N", "quadrupole_coupling_size_MHz": 2.61, "highest_NQR_line_MHz": 2.47}, "Cl": {"Vzz_1e21_V_per_m2": 35.4, "asymmetry": 0.02, "Vzz_axis": "towards a neighbouring C", "isotope": "35Cl", "quadrupole_coupling_size_MHz": 70.0, "highest_NQR_line_MHz": 35.0}}}, "structure": {"cell": {"a": 6.706, "b": 9.093, "c": 11.652, "alpha": 94.34, "beta": 100.9, "gamma": 102.92}, "sites": [["C", "2i", 0.0255, 0.4757, 0.1965], ["C", "2i", 0.073, 0.6113, 0.131], ["C", "2i", 0.1565, 0.7668, 0.5242], ["C", "2i", 0.1897, 0.8765, 0.1727], ["C", "2i", 0.2063, 0.9028, 0.7241], ["C", "2i", 0.2134, 0.9119, 0.6061], ["C", "2i", 0.2589, 0.0096, 0.2636], ["C", "2i", 0.2578, 0.0307, 0.8068], ["C", "2i", 0.2771, 0.0587, 0.5734], ["C", "2i", 0.3294, 0.1632, 0.235], ["C", "2i", 0.3371, 0.1848, 0.1082], ["C", "2i", 0.3195, 0.1738, 0.7724], ["C", "2i", 0.3307, 0.1906, 0.656], ["C", "2i", 0.4001, 0.3465, 0.6211], ["H", "2i", 0.0355, 0.6266, 0.8672], ["H", "2i", 0.0663, 0.376, 0.9297], ["H", "2i", 0.0318, 0.7654, 0.4488], ["H", "2i", 0.0938, 0.5143, 0.7532], ["H", "2i", 0.1107, 0.6709, 0.5725], ["H", "2i", 0.1658, 0.4627, 0.2555], ["H", "2i", 0.1939, 0.6053, 0.0809], ["H", "2i", 0.1588, 0.791, 0.7511], ["H", "2i", 0.179, 0.1559, 0.0536], ["H", "2i", 0.2465, 0.0167, 0.897], ["H", "2i", 0.2873, 0.7512, 0.4857], ["H", "2i", 0.2888, 0.3701, 0.5473], ["H", "2i", 0.3411, 0.1944, 0.4386], ["H", "2i", 0.3604, 0.2747, 0.8363], ["H", "2i", 0.4264, 0.1123, 0.0737], ["H", "2i", 0.4205, 0.4336, 0.6946], ["H", "2i", 0.4493, 0.6376, 0.4055], ["O", "2i", 0.1483, 0.7448, 0.2174], ["O", "2i", 0.168, 0.8841, 0.0669], ["O", "2i", 0.382, 0.2736, 0.3123], ["N", "2i", 0.2467, 0.9779, 0.3717], ["N", "2i", 0.2934, 0.0852, 0.4584], ["Cl", "2i", 0.4573, 0.376, 0.0924]], "relaxed_in": "r²SCAN+rVV10", "starting_structure": "a measured one from the Crystallography Open Database"}, "ground_state": {"method": "r²SCAN+rVV10", "program": "dft", "energy_above_hull_meV_per_atom": 240, "magnetic_order": "none"}, "notes_on_the_results": {"notes": ["By Löwdin's projections, Cl's p orbital along the axis of Vzz holds 1.29 electrons, and the two across it 1.96 each on average. These counts move charge from anions to cations, so they compare only between sites with like neighbours, and to about 0.03 electron. In our tests such counts followed large changes of a gradient, but not always those of about 10%.", "Where the asymmetry is near 1, Vzz's sign and axis say little.", "The remaining notes are on the crystal's structure and ground state.", "Its volume ends 8% smaller than in the measured structure from which it began. The calculation leaves out thermal and zero-point expansion."]}, "run_times": {"this_property": ["r²SCAN+rVV10 single point with electric field gradients (74 atoms, 72 k-points): 54 s on 16 vCPUs (Intel Xeon).", "r²SCAN+rVV10 single point (74 atoms, 72 k-points): 62 s on 16 vCPUs (Intel Xeon).", "Together these used 31 vCPU-minutes."]}}